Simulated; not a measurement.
{"formula": "La2CoGe", "space_group": "P2_1/m", "property": "magnetocrystalline anisotropy and orbital moments", "method": {"name": "r²SCAN with spin–orbit coupling, in the projected form, by second variation, summed by tetrahedra", "program": "dft", "known_error": "On 20 ferromagnetic metals in our tests, given their measured structures and orders, it had the measured easy direction for 16 and the anisotropy constant within a factor of two for 10, but another order can reverse its sign. r²SCAN has no unique form for spins that can tilt. On 60 random magnets with small cells, in the DFT code but with smearing, older PAW data and coarser k-meshes, the spin–orbit part in its multicollinear form, which we trust less, differed from the projected form's by a median of 21%, and had the other sign for 6. In the projected form, second variation came within 10% of self-consistent runs for 56 of the 58 of those that had both."}, "notes": ["These values belong to the calculated collinear order, which may well not be the real one, and another order would have others.", "The anisotropy is for 0 K, and includes the dipolar energy. We haven't tested the orbital moments against measurements.", "An element's sites are numbered as they come in the structure.", "The remaining notes are on the crystal's structure and ground state.", "r²SCAN puts the magnetic metals Cr, Fe and Co too low in energy beside many of their compounds, so one that has been made can seem unstable, most of all where that element is among its competing phases.", "r²SCAN can give a metal moments that are too large, or that the real one lacks, and can choose the wrong order."], "caution": "The crystal's structure or ground state is in some doubt; see the notes after the results.", "structure": {"cell": {"a": 6.152, "b": 4.292, "c": 8.437, "beta": 111.31}, "sites": [["La", "2e", 0.1935, 0.25, 0.4178], ["La", "2e", 0.7108, 0.25, 0.9402], ["Co", "2e", 0.1586, 0.25, 0.7798], ["Ge", "2e", 0.6413, 0.25, 0.2928]], "relaxed_in": "r²SCAN", "starting_structure": "a guess, made by putting other elements into a known structure and scaling its cell"}, "values": {"anisotropy_constant_MJ_per_m3": 0.7, "anisotropy_energy_meV_per_magnetic_atom": 0.45, "easy_axis": "[1 0 −0.39]", "hard_axis": "[1 0 0.97]", "direction_is_clear_of_the_k_point_error": true, "orbital_moments_μB": {"spins along [1 0 −0.39]": {"La1": -0.011, "Co": 0.089}, "spins along b": {"La1": -0.002, "Co": 0.076}}}, "ground_state": {"method": "r²SCAN", "program": "dft", "energy_above_hull_meV_per_atom": 170, "magnetic_order": "antiferromagnetic", "kind_of_order_is_decided_in_this_method": false}, "notes_on_the_results": {"notes": ["In the calculated order, spins are parallel out to 4.29 Å, and opposed in all of the Co–Co pairs at 4.90 Å and in all at 4.97 Å. The real crystal's pattern can be another.", "Spin–orbit coupling is added to the collinear state by second variation. In r²SCAN the spin moments within atomic spheres are La1 ±0.05, Co ±1.60, Ge ±0.03 μB.", "The easiest direction is [1 0 −0.39]. Spins along b cost 0.45 meV per magnetic atom more, and along [1 0 0.97], the hardest, 0.47. The barrier between the first two is K = 0.70 MJ/m³, to within about 0.04 from the k-points and how they are summed.", "In meV per magnetic atom, the energy along b less that along [1 0 −0.39] is made of +0.46 from spin–orbit coupling in second variation with smearing, +0.00 from removing the smearing and +0.00 from the dipolar fields between the atoms (without a sample's shape). Half the change in each element's spin–orbit energy is La +0.34, Co +0.09, Ge +0.01. That splits what two elements cause together equally between them, and would add up to the first part if second order were exact.", "Orbital moments are means over a site's atoms, projected on orthogonalised (Löwdin) atomic orbitals, in second variation, and positive where parallel to the atom's spin.", "The dipolar part is summed over the spin density of the run without spin–orbit coupling. It leaves out each atom's field on itself, taking an atom to be all the points that lie nearest to it.", "In its projected form, r²SCAN sees the spin density only along the direction that is being tested, so a tilt of the spins away from that direction has no exchange field.", "The finest k-mesh has 5,400 points. The directions' energies are summed on it by tetrahedra, which have no smearing but converge more slowly with the k-mesh. The density, the spin and orbital moments and the elements' shares have a Gaussian smearing of 0.1 eV. The PAW data and the cutoff, of 561 eV, are the defaults of the DFT code.", "The remaining notes are on the crystal's structure and ground state.", "Started from a learned potential's guess instead, DFT relaxes the crystal into another form, with space group P2_1/m and 25.95 Å³ per atom, which is 9 meV per atom lower, and which the energy above the hull doesn't count.", "A non-collinear magnetic order, of which none was calculated, is likely to be lower."]}, "run_times": {"this_property": ["r²SCAN single point (8 atoms, 200 k-points, spin-polarised): 43 s on 8 vCPUs (Intel Xeon).", "NumPy and SciPy, dipolar sum over the spin density: 2 s on 8 vCPUs (Intel Xeon).", "r²SCAN single point with force-theorem magnetic anisotropy, continued from the converged state, 2 runs (8 atoms, 200 k-points, spin-polarised): 5.6 min (1,600-point k-mesh for the non-self-consistent bands) and 15 min (5,400-point k-mesh for the non-self-consistent bands) on 8 vCPUs (Intel Xeon).", "Together these used 2.9 vCPU-hours."]}}